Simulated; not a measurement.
{"formula": "AgTiS2", "space_group": "P6_3/mmc", "property": "band gap", "method": {"name": "HSE06, without phonons or spin–orbit coupling", "program": "dft", "known_error": "In our tests HSE06 closed several narrow gaps, of up to 0.3 eV, and an optical one of 0.75 eV. A zero can also be false where the real crystal has a lower symmetry."}, "notes": ["The calculation keeps the crystal's symmetry, so it could miss a gap that needs orbitals or charges to order, or atoms to pair."], "values": {"band_gap_eV": 0.0}, "structure": {"cell": {"a": 3.4, "c": 15.382}, "sites": [["Ag", "2c", "1/3", "2/3", 0.25], ["Ti", "2a", 0, 0, 0], ["S", "4f", "1/3", "2/3", 0.0936]], "relaxed_in": "r²SCAN", "starting_structure": "a calculated one from the Alexandria database"}, "ground_state": {"method": "r²SCAN", "program": "dft", "energy_above_hull_meV_per_atom": 68, "band_gap_eV": 0.0, "magnetic_order": "none"}, "run_times": {"this_property": ["HSE06 single point with band energies (8 atoms, 128 k-points, bands at 4 k-points): 44 s on 16 vCPUs (Intel Xeon).", "HSE06 single point (8 atoms, 128 k-points): 9 s on 16 vCPUs (AMD EPYC).", "Together these used 14 vCPU-minutes."]}}